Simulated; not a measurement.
{"formula": "Sc3PbB", "space_group": "Pm-3m", "property": "optical response and colour of a metal", "method": {"name": "r²SCAN", "program": "dft", "known_error": "In our tests on 21 metals, its reflectance near 633 nm missed the measured one by 4 percentage points in the median, but by 19 to 28 in copper, TiN and AuAl₂, and in an earlier test by 38 in VN."}, "notes": ["The spectrum is that of independent particles, without local fields or spin–orbit coupling. The free electrons' damping isn't calculated, but taken as 0.1 eV. The transitions between bands are smeared by 0.1 eV, and their lifetimes, which would smooth peaks and dips, are left out.", "A reflectance is a flat surface's at normal incidence, and the colour is that of its mirror reflection in daylight. They and ε are means over polarisations. The film is free-standing and has that mean ε, and the sunlight is AM1.5G. The sphere is far smaller than the wavelength, and a value for a range is a mean over photon energy. The dip is the lowest clear local minimum from 390 to 750 nm, and its place is only rough."], "caution": "Some of these results are doubtful; see the notes after them.", "values": {"unscreened_plasma_energy_of_free_electrons_eV": null, "lowest_plasmon_eV": null, "interband_onset_eV": null, "reflectance_percent": {"450 nm": 50, "550 nm": 47, "633 nm": 48, "650 nm": 48}, "permittivity_at_633_nm": {"ε1": 8.3, "ε2": 19}, "dip_in_reflectance": {"wavelength_nm": 400, "reflectance_percent": 45}, "interband_ε2": {"0.5 eV": 18, "0.75 eV": 14, "1 eV": 15, "1.25 eV": 20, "1.5 eV": 21, "2 eV": 18, "3 eV": 15, "5 eV": 5.9}, "colour_CIELAB": {"L*": 75, "a*": 1, "b*": -3, "C*": 3}, "sunlight_absorbed_by_an_opaque_piece_percent": 51, "daylight_through_a_10_nm_film_percent": 24, "absorption_of_a_small_sphere_in_water_um2_per_um3": {"400 to 700 nm": 12, "700 to 1350 nm": 3.5}, "mean_interband_ε2_from_800_to_2500_nm": 17}, "structure": {"cell": {"a": 4.671}, "sites": [["Sc", "3c", 0, 0.5, 0.5], ["Pb", "1a", 0, 0, 0], ["B", "1b", 0.5, 0.5, 0.5]], "relaxed_in": "r²SCAN", "starting_structure": "a measured one from the Crystallography Open Database"}, "ground_state": {"method": "r²SCAN", "program": "dft", "energy_above_hull_meV_per_atom": 0, "magnetic_order": "none"}, "notes_on_the_results": {"notes": ["In this method it is a semimetal, whose few free carriers depend on how the Fermi level is smeared. Their plasma energy comes out about 1.4 eV, which is too rough to count as a value, and the plasmon gets none either.", "Up to 8 eV, the mean ε₂ of the transitions between bands has local peaks of 22 at 1.6 eV, 22 at 2.5 eV, 20 at 3.3 eV and 6.1 at 5.8 eV. It is already over 1 at 0.3 eV, the lowest energy that is looked at, so no onset is given.", "Between 0.5 and 5 eV, a small sphere of it in water absorbs with its most prominent peak at 3.04 eV, where its cross-section for each volume is 20 μm² per μm³ and ε is 1.5 + 14i. By 5 eV that cross-section has risen further, to 84. The sphere's plasmon needs ε₁ near −3.5 and a small ε₂."]}, "run_times": {"this_property": ["r²SCAN single point with independent-particle optics (5 atoms, 9×9×9 k-mesh, 45 empty bands): 89 s on 4 vCPUs (AMD EPYC)."]}}